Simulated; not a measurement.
{"molecule": "PCl2(hmds)", "what": "The cross section and rate for the ionisation of (bis(trimethylsilyl)amino)dichlorophosphine by electrons, with its polarisability, in the gas", "formula": "C6H18Cl2NPSi2", "ligands": {"hmds": "bis(trimethylsilyl)amido"}, "about": "Each species is calculated as one molecule in vacuum, in its lowest form found. Molecules are chosen to fill series, and some have never been made.", "series": ["The ions of MCl2(hmds), in the gas", "The ions of PCl2X, in the gas"], "method": {"structure": "The lowest form found of the neutral, a singlet, from starts that the learned potential OrbMol-v2 proposed. It was relaxed in ωB97X-D3(BJ), in PySCF.", "cross_section": "The binary-encounter-Bethe (BEB) model of Kim and Rudd (Phys. Rev. A 50, 3954), a formula with no fitted constant, on the binding and kinetic energies of Hartree–Fock orbitals from PySCF 2.15.1. Those are in def2-TZVP. The level with the largest share (94%) of the orbital that ωB97X-D3(BJ)'s ion lacks is moved to ωB97M-V's vertical ionisation energy, as is any that lies above that, and the others keep Hartree–Fock's energies, which are often too deep. The rates depend strongly on those levels, so they're rougher than the peak. It's the total over all the ions that a collision gives, but leaves out excitation followed by autoionisation. Orbitals of like energies are listed together. Atoms beyond Ne have that basis uncontracted, and SBKJC core potentials, after Huo and Kim (Chem. Phys. Lett. 319, 576). Ionisation from those cores is left out.", "on_G₀W₀'s_levels": "The same sum, on ωB97X-D3(BJ)'s orbitals in that basis, with their binding energies from PySCF's G₀W₀ (density-fitted, by analytic continuation), and with no level moved. Each estimates a band of the photoelectron spectrum, without spin–orbit coupling, though beyond about 20 eV a real band often breaks up into satellites. Levels that DFT puts deeper than 40 eV only keep DFT's energies, and are marked so. A level's make-up is Löwdin's, in the free atoms' orbitals.", "dipole_and_polarisability": "ωB97M-V without its VV10 term, in PySCF, with all electrons in x2c-TZVPPall and diffuse functions. The polarisability is the electronic part alone, from the dipole in small static fields."}, "checks_against_measurements": ["On 13 measured peak cross sections of main-group molecules (etchants, CO2 and halides of Si, Ga, Ge and Sn), BEB on Hartree–Fock's levels is off by a mean of 1.54 Å² (20.6%), and it misses the limits that were set beforehand (20% in values, 50% in their differences, and 85% of those with the right sign). Its mean signed error is -9.8%, and its largest is 3.71 Å². Its differences between related molecules are 38% off, and 10 of the 11 that are clearly not zero have the right sign. On those 13, BEB on G₀W₀'s levels is off by 22.7%, and misses the limits too. On 7 more (alcohols, oxides of nitrogen and C2H2), which are too few to judge, the two are off by 12.5% and 20.6%, or 16.1% and 19.5% with a rough value for SiMe4.", "The rates, and the cross sections away from the peak, aren't checked.", "On 240 measured photoelectron bands up to 20 eV, of 50 small closed-shell molecules with no metal (matched in order), G₀W₀ is off by a mean of 0.24 eV (1.6%) and at most 1.0 eV, which passes the limit of 3% that was set beforehand. On 58 measured first bands of closed shells, many with heavy atoms, G₀W₀ is off by a mean of 0.15 eV (1.3%) and at most 0.5 eV, which passes the limit of 3% that was set beforehand. Radicals' aren't checked.", "On 16 measured polarisabilities (of hydrides, halides, three metallocenes and OsO4), ωB97M-V is off by a mean of 0.31 Å³ (3.6%), which passes the limit of 6% that was set beforehand, as do its trends. It had no case like this one, so this counts as unchecked."], "vertical_ionisation_energy_eV": {"ωB97M-V": 9.1, "PBE0-D3(BJ)": 8.82, "r²SCAN-D4": 8.59, "B2GP-PLYP-D3(BJ)": 8.99}, "Hartree–Fock_orbitals_[binding_eV,kinetic_eV,electrons]": [[9.9, 24.6, 2, "moved to the ionisation energy"], [10.9, 36.6, 2], [11.9, 28.6, 4], [12.0, 26.5, 2], [12.1, 29.2, 2], [12.5, 25.2, 2], [12.7, 27.0, 2], [13.2, 29.0, 2], [13.4, 25.5, 2], [13.9, 27.6, 2], [14.6, 26.6, 8], [14.9, 25.9, 6], [15.4, 23.9, 6], [15.9, 23.5, 4], [16.3, 22.4, 4], [17.3, 23.7, 2], [18.8, 25.4, 2], [21.3, 23.1, 2], [25.3, 33.0, 8], [26.5, 28.8, 4], [29.4, 14.9, 2], [30.1, 22.4, 2], [32.4, 33.7, 2], [304.9, 435.9, 12], [423.2, 601.8, 2]], "BEB_cross_section_Å²": {"10 eV": 0.174, "12 eV": 0.704, "15 eV": 3.44, "20 eV": 11.3, "30 eV": 22.6, "50 eV": 31.7, "70 eV": 33.5, "100 eV": 32.4, "200 eV": 25.3, "500 eV": 14.6, "1000 eV": 8.77}, "its_peak": {"eV": 72, "Å²": 33.5}, "BEB_rate_coefficient_for_Maxwellian_electrons_m³_per_s": {"kT = 2 eV": {"value": 6e-16, "with_the_methods'_highest_and_lowest_ionisation_energies": [6e-16, 7e-16]}, "kT = 3 eV": {"value": 5.4e-15, "with_the_methods'_highest_and_lowest_ionisation_energies": [5.4e-15, 5.8e-15]}, "kT = 5 eV": {"value": 3.9e-14, "with_the_methods'_highest_and_lowest_ionisation_energies": [3.9e-14, 4.1e-14]}, "kT = 10 eV": {"value": 2.2e-13, "with_the_methods'_highest_and_lowest_ionisation_energies": [2.2e-13, 2.3e-13]}}, "on_G₀W₀'s_levels": {"G₀W₀_levels_[binding_eV,kinetic_eV,electrons,make-up]": [[9.3, 25.9, 2, "36% Cl 3p, 32% P 3p"], [9.8, 37.8, 2, "42% N 2p, 29% C 2p"], [11.0, 29.5, 4, "59% C 2p"], [11.1, 26.5, 2, "74% Cl 3p"], [11.2, 29.8, 2, "61% C 2p"], [11.6, 26.5, 4, "70% Cl 3p"], [12.1, 29.5, 2, "28% C 2p, 26% Cl 3p"], [12.3, 26.2, 2, "61% Cl 3p"], [12.9, 28.0, 2, "39% C 2p, 22% H 1s"], [13.7, 27.4, 10, "54% C 2p, 34% H 1s"], [14.0, 25.6, 4, "52% C 2p, 29% H 1s"], [14.4, 24.2, 6, "53% C 2p, 30% H 1s"], [14.7, 23.1, 2, "28% Cl 3p, 20% C 2p"], [14.9, 23.0, 4, "54% C 2p, 28% H 1s"], [15.3, 22.5, 2, "54% C 2p, 27% H 1s"], [15.7, 24.3, 2, "25% C 2p, 21% Cl 3p"], [16.9, 25.4, 2, "38% N 2p, 23% C 2p"], [18.8, 23.6, 2, "27% P 3s, 25% N 2p"], [22.2, 33.8, 8, "52% C 2s, 37% H 1s"], [23.1, 29.0, 4, "47% C 2s, 32% H 1s"], [24.5, 15.1, 2, "88% Cl 3s"], [25.2, 25.6, 2, "54% Cl 3s, 21% N 2s"], [27.1, 29.7, 2, "35% N 2s, 20% P 3s"], [279.0, 435.5, 12, "99% C 1s", "DFT's"], [392.0, 601.3, 2, "100% N 1s", "DFT's"]], "BEB_cross_section_Å²": {"10 eV": 0.144, "12 eV": 1.25, "15 eV": 5.39, "20 eV": 14.7, "30 eV": 27.4, "50 eV": 36.9, "70 eV": 38.4, "100 eV": 36.7, "200 eV": 28.2, "500 eV": 16.1, "1000 eV": 9.68}, "its_peak": {"eV": 68, "Å²": 38.4}, "BEB_rate_coefficient_for_Maxwellian_electrons_m³_per_s": {"kT = 2 eV": 8.6e-16, "kT = 3 eV": 7.5e-15, "kT = 5 eV": 5.1e-14, "kT = 10 eV": 2.7e-13}, "agreement": "Its first level, at 9.31 eV, is 2% above ωB97M-V's vertical ionisation energy. Its peak is 15% above that on Hartree–Fock's levels, and its rate at kT = 3 eV is 39% above theirs."}, "in_ωB97M-V": {"dipole_moment_D": 3.35, "mean_polarisability_Å³": 26.8}, "atoms_in_ωB97X-D3(BJ)_Å": "P 0.000 0.000 0.000; Cl -1.812 1.009 0.187; Cl -0.292 -0.783 -1.905; C -0.594 -4.006 -0.219; Si -1.375 -2.630 0.771; C -2.954 -2.079 -0.050; C -1.882 -3.268 2.456; N -0.179 -1.323 0.977; Si 1.021 -1.406 2.290; C 2.424 -0.220 1.954; C 0.234 -0.924 3.911; C 1.757 -3.121 2.370; H 0.309 -4.405 0.266; H -1.311 -4.836 -0.331; H -0.317 -3.656 -1.224; H -3.508 -1.365 0.575; H -2.809 -1.632 -1.041; H -3.578 -2.982 -0.170; H -1.063 -3.676 3.064; H -2.389 -2.482 3.036; H -2.609 -4.081 2.295; H 2.115 0.835 1.995; H 3.187 -0.380 2.736; H 2.899 -0.397 0.977; H 1.009 -0.848 4.691; H -0.524 -1.640 4.256; H -0.248 0.063 3.819; H 1.028 -3.918 2.569; H 2.504 -3.143 3.181; H 2.279 -3.360 1.430", "run_times": ["ωB97X-D3(BJ) relaxations of a neutral species, with its vibrations, and its single points in four functionals and with spin–orbit coupling, and its ions at that structure, its Hartree–Fock orbitals and its dipole in small fields, in PySCF (30 atoms): 2,278 s on 16 vCPUs (AMD EPYC).", "ωB97X-D3(BJ) single points of a neutral and its cation, with the neutral's Hartree–Fock orbitals and G0W0 levels, in PySCF (30 atoms): 446 s on 16 vCPUs (AMD EPYC)."]}